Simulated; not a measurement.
{"formula": "Na14Mg2Te9", "space_group": "P-3", "property": "point defect", "of": {"defect": "Na on Mg's site"}, "method": {"name": "HSE06 supercell at one k-point, with the atoms held where r²SCAN+rVV10 left them after a search in PBEsol, and corrected for its size", "program": "VASP 6.6.1, with our DFT code for the band gap and the permittivities, and pydefect 0.10.1 for the correction", "known_error": "This sort of defect wasn't checked systematically, but donors' levels deeper than 0.1 eV were 0.3 eV from measured ones on average, and anion vacancies' 0.5 eV; it binds localised holes less deeply than our study in r²SCAN, by up to 2 eV in the widest gaps."}, "notes": ["Charges from +3 to −1 were calculated, in a supercell of 75 atoms whose images lie 15.1 Å apart. There, at one mean-value k-point, away from Γ, VASP relaxed 16 defect structures with PBEsol, and then, with r²SCAN+rVV10, the best at each charge that the defect held. A relaxation stops, often at its first step in the second functional, once it is predicted to gain under 4 meV more in the first or 8 meV in the second, and that gain is counted. One that runs out of steps may have up to 50 meV left. The size correction (after Kumagai and Oba) uses a static permittivity of 6.5 to 6.7 by axis.", "This Na has no valence electron left to give once the defect's charge is −1, so at +1 the further holes are on the host's atoms. Only the nearest neighbours are listed, so longer bonds may be left out.", "The remaining notes are on the crystal's structure and ground state.", "The gap in r²SCAN+rVV10 is typically 20 to 30% too narrow, by our tests.", "With spin–orbit coupling a gap in r²SCAN+rVV10 is usually too narrow, so it needn't be nearer the real one than the gap without."], "caution": "Some of these results are doubtful; see the notes after them.", "structure": {"cell": {"a": 8.786, "c": 12.303}, "sites": [["Na", "2c", 0, 0, 0.251], ["Na", "6g", 0.0241, 0.3498, 0.0891], ["Na", "6g", 0.0538, 0.682, 0.4078], ["Mg", "2d", "1/3", "2/3", 0.7422], ["Te", "1a", 0, 0, 0], ["Te", "2d", "1/3", "2/3", 0.9715], ["Te", "6g", 0.0465, 0.6938, 0.6629]], "relaxed_in": "r²SCAN+rVV10", "starting_structure": "a calculated one from the Alexandria database"}, "values": {"host_band_gap_eV": 3.03, "stable_charges": null, "transition_levels": [{"charges": "+1/-1", "above_valence_band_eV": null, "below_conduction_band_eV": null}]}, "ground_state": {"method": "r²SCAN+rVV10", "program": "our DFT code", "energy_above_hull_meV_per_atom": 7, "magnetic_order": "none"}, "notes_on_the_results": {"notes": ["VASP then ran HSE06 on three of the defect's structures and on the perfect cell, with the atoms held. Those are the states that were stable in r²SCAN or might become so, and the hybrid hasn't tested any other charge. The valence-band top is the perfect cell's highest level, moved by r²SCAN's step from its k-point to the true top, and the gap of 3.0 eV is HSE06's by our DFT code. These values leave out spin–orbit coupling, which narrows the ground state's gap by 0.23 eV.", "As the Fermi level rises through the gap, the defect's charge seems to go from +1 to −1. (+1/−1) isn't settled: at a charge of 0, the study in r²SCAN, with self-interaction taken out, traps its hole, and the hybrid binds it less than that study does, and by under 0.6 eV if at all, on a structure from that study. Whatever that state's energy, the charges +1 and −1 cross 0.46 eV above the valence-band top and 2.57 eV below the conduction-band bottom, so the acceptor level is at least that deep. The charge of +1 may not be stable at all, since the state at a charge of 0 may lie lower.", "Counting from the valence-band top, the study from r²SCAN+rVV10's energies, in the same gap, has (0/−1) at 0.99 eV. That study's energy at a charge of 0 isn't plain r²SCAN's, whose self-interaction tends to spread a carrier. The trapped hole's energy is taken from its orbital, as calculated in the same structure without that carrier.", "At a charge of −1, it has 4 Te at 3.00 to 3.05 Å and 5 Na at 3.59 to 3.66 Å, where Mg had 4 Te at 2.82 Å and 5 Na at 3.71 to 3.73 Å. At a charge of +1, it has 4 Te at 2.83 to 3.00 Å and 1 Na at 3.18 Å, where Mg had 4 Te at 2.82 Å, and lies 0.7 Å off the site, and one Te atom has moved 1.1 Å off its site, and two Te have formed a bond of 2.85 Å.", "With self-interaction taken out, the study in r²SCAN traps a hole 0.99 eV from the valence-band top, at a charge of 0. Methods can differ by half an eV or more on such a carrier, even on one structure.", "These further numbers aren't settled. A state at a charge of 0 isn't counted, since a carrier is bound less than in r²SCAN with its self-interaction taken out. If it is counted, then by HSE06's own states, at +1, 0 and −1, the metastable (0/−1) lies 0.42 eV above the valence-band top.", "No starting structure put a second hole into the first one's distortion, so a state with two may lie lower than any here, which would deepen its level or add one.", "HSE06 often makes so wide a gap too narrow, by a few tenths of an eV or, in the widest, by over 2 eV, so levels may lie further from one edge or both than is given, and one just inside the true gap may be missed.", "The remaining notes are on the crystal's structure and ground state.", "The ground state's band edges weren't searched for again with spin–orbit coupling, so its gap with that may be too wide."]}, "run_times": {"this_property": ["Our DFT code, r²SCAN single point (25 atoms, 18 k-points): 22 s on 4 vCPUs (Intel Xeon).", "Our DFT code, r²SCAN single point (25 atoms, 48 k-points): 14 s on 16 vCPUs (Intel Xeon).", "Our DFT code, r²SCAN single point with band energies, 3 runs (25 atoms): from 15 s (24 k-points, bands at 4 k-points) to 28 s (18 k-points, bands at 37 k-points) on 16 vCPUs (Intel Xeon), summing to 67 s.", "Our DFT code, HSE06 single point with band energies (25 atoms, 18 k-points, bands at 2 k-points): 3.5 min on 32 vCPUs (Intel Xeon).", "Our DFT code, r²SCAN DFPT Γ-point phonons, permittivity and Born charges with their ground state (25 atoms, 18 k-points, further k-points of its own for the field's response): 3.1 min on 16 vCPUs (Intel Xeon).", "pydefect, finite-size charge corrections, 24 runs: 1 to 3 s each on 4 vCPUs, summing to 56 s.", "Its runs, timed or not, include those on the perfect crystal, and the semilocal search for the defect's structures."]}}